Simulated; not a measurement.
{"series": "Rh(MeCp)(chd)* → Rh(MeCp)* + chd* (MeCp is methylcyclopentadienyl, C6H7) (chd is 1,3-cyclohexadiene, C6H8), on the clean faces of conductors", "what_changes": "the face", "about": "These values are gathered from the members' own records, and the series may have further members that aren't given here. A pair of members is compared in the methods that have both. The methods disagree on it if two put it in opposite orders, each by more than any stated margin, and it's otherwise too close to tell if one is within that margin. Signs are counted likewise. A percentage is null where the mean size is within the margin. Agreement between methods doesn't show that they're right.", "quantities": [{"quantity": "the reaction's energy, in eV", "methods_and_checks": ["Plane-wave PAW DFT. rev-vdW-DF2 made the structures and vibrations, from starts that learned potentials proposed, and r²SCAN+rVV10, optB88-vdW and RPBE are single points on those structures. optB88-vdW is close kin to rev-vdW-DF2, so their agreement shows little, and RPBE has no dispersion, so it binds large fragments too weakly. A star marks what is adsorbed. Each fragment is alone in its cell on a clean face, where a film that grows is crowded and rough. Energies are electronic, with no zero-point energy unless they say so. Against 9 binding energies of H, O and small molecules on Ru, Rh and Ir, derived from measurements, the mean absolute error was 0.33 eV (29% of the mean size) in rev-vdW-DF2, 0.49 (43%) in r²SCAN+rVV10, 0.33 (29%) in optB88-vdW and 0.29 (25%) in RPBE. In rev-vdW-DF2, all of them were too strong. RPBE's error is mostly that of NH₃ and two alkanes, which it binds too weakly or not at all. In rev-vdW-DF2, 7 differences between them of over 0.2 eV (0.61 on average) were 25% off, and 100% had the right sign. So rev-vdW-DF2 missed our pass mark (0.2 eV and 25%, with differences under 50% off and 85% right in sign). Trends between faces are barely tested. No measured case had a halogen, a precursor or a large ligand, or was on Mo or a compound. In all 26 whole reactions that were checked against tabulated enthalpies (of metal halides, carbonyls and RuO₄), all four methods put the way from the gaseous precursor to the film too far uphill, by a mean 1.6 to 1.9 eV a molecule (47% to 57% of the mean size). Their spread doesn't show this error, and how it's shared among the steps is unknown."], "members": [{"member": "Rh(100)", "note": "Rh(MeCp)(chd)* is taken as it lands from the gas, with no full bond from its Rh to the slab. A form with one may be much lower, and may be the one in which it lands on another face. Rh(MeCp)* has a ligand that touches its Rh only by another atom than the usual C, which is 3.08 Å away. Rh(MeCp)* has a ring that lies on the slab, and holds its Rh by only one carbon, so it's well on the way to splitting.", "rev-vdW-DF2": -2.88, "r²SCAN+rVV10": -3.21, "optB88-vdW": -2.82, "RPBE": -1.64}, {"member": "Rh(111)", "note": "Rh(MeCp)(chd)* is taken as it lands from the gas, with no full bond from its Rh to the slab. A form with one may be much lower, and may be the one in which it lands on another face.", "rev-vdW-DF2": -2.16, "r²SCAN+rVV10": -2.34, "optB88-vdW": -2.17, "RPBE": -1.67}, {"member": "Rh(211)", "note": "Rh(MeCp)(chd)* has a ring that lies on the slab, and holds its Rh by only one carbon, so it's well on the way to splitting. Rh(MeCp)* has a ring that lies on the slab, and holds its Rh by only one carbon, so it's well on the way to splitting.", "rev-vdW-DF2": -1.98, "r²SCAN+rVV10": -2.0, "optB88-vdW": -2.03, "RPBE": -2.69}], "agreement": {"margin": 0.05, "all methods but RPBE": {"on_each_member's_sign": {"agree": 3, "disagree": 0}, "on_each_pair's_order": {"agree": 3, "disagree": 0}}, "all methods": {"on_each_member's_sign": {"agree": 3, "disagree": 0}, "on_each_pair's_order": {"agree": 0, "disagree": 2, "too_close_to_tell": 1}}, "r²SCAN+rVV10 against rev-vdW-DF2": {"on_each_member's_sign": {"agree": 3, "disagree": 0}, "on_each_pair's_order": {"agree": 3, "disagree": 0}, "mean_difference": -0.177, "mean_absolute_difference_as_percent_of_the_mean_size": 7.5, "mean_absolute_difference_in_changes_between_members_as_percent_of_their_mean_size": 34.4}, "optB88-vdW against rev-vdW-DF2": {"on_each_member's_sign": {"agree": 3, "disagree": 0}, "on_each_pair's_order": {"agree": 3, "disagree": 0}, "mean_difference": 0.0, "mean_absolute_difference_as_percent_of_the_mean_size": 1.7, "mean_absolute_difference_in_changes_between_members_as_percent_of_their_mean_size": 12.2}, "RPBE against rev-vdW-DF2": {"on_each_member's_sign": {"agree": 3, "disagree": 0}, "on_each_pair's_order": {"agree": 0, "disagree": 2, "too_close_to_tell": 1}, "mean_difference": 0.34, "mean_absolute_difference_as_percent_of_the_mean_size": 34.8, "mean_absolute_difference_in_changes_between_members_as_percent_of_their_mean_size": 216.7}}}, {"quantity": "the barrier, as the rise from the reactants to the highest of them, the top and the products, in eV", "methods_and_checks": ["Plane-wave PAW DFT. rev-vdW-DF2 made the structures and vibrations, from starts that learned potentials proposed, and r²SCAN+rVV10, optB88-vdW and RPBE are single points on those structures. optB88-vdW is close kin to rev-vdW-DF2, so their agreement shows little, and RPBE has no dispersion, so it binds large fragments too weakly. A star marks what is adsorbed. Each fragment is alone in its cell on a clean face, where a film that grows is crowded and rough. Energies are electronic, with no zero-point energy unless they say so. Against 15 barriers of small molecules on Ru, Rh, Ir and NiAl, derived from measurements (three are those of functionals that match molecular beams, one of them RPBE), the mean absolute error was 0.41 eV (46% of the mean size) in rev-vdW-DF2, 0.50 (55%) in r²SCAN+rVV10, 0.35 (39%) in optB88-vdW and 0.16 (18%) in RPBE. On average rev-vdW-DF2 put the 7 from the gas 0.56 eV (77%) too low, the 5 splittings on the surface 0.29 eV (31%) too low and the 3 recombinations 0.28 eV (22%) too high. In rev-vdW-DF2, 29 differences between them of over 0.2 eV (0.87 on average) were 58% off, and 86% had the right sign. So rev-vdW-DF2 missed our pass mark (0.2 eV and 25%, with differences under 50% off and 85% right in sign). RPBE met it. Trends between faces are barely tested. No measured case had a halogen, a precursor or a large ligand, or was on Mo or a silicide. In all 26 whole reactions that were checked against tabulated enthalpies (of metal halides, carbonyls and RuO₄), all four methods put the way from the gaseous precursor to the film too far uphill, by a mean 1.6 to 1.9 eV a molecule (47% to 57% of the mean size). Their spread doesn't show this error, and how it's shared among the steps is unknown."], "members": [{"member": "Rh(100)", "note": "On the lowest proposed path DFT couldn't converge this step's saddle, so the barrier is only an estimate, which may be too high or too low. Rh(MeCp)(chd)* is taken as it lands from the gas, with no full bond from its Rh to the slab. A form with one may be much lower, and may be the one in which it lands on another face. Rh(MeCp)* has a ligand that touches its Rh only by another atom than the usual C, which is 3.08 Å away. Rh(MeCp)* has a ring that lies on the slab, and holds its Rh by only one carbon, so it's well on the way to splitting. ", "r²SCAN+rVV10": 0.47, "optB88-vdW": 0.56, "RPBE": 1.08}, {"member": "Rh(111)", "note": "The saddle's mode hardly changes the reacting Rh–C distance, so it's mainly another motion, such as a turn, a slide or an approach to the slab. Rh(MeCp)(chd)* is taken as it lands from the gas, with no full bond from its Rh to the slab. A form with one may be much lower, and may be the one in which it lands on another face. The top has a moment, but r²SCAN+rVV10 would make the whole slab a magnet. So that method ran without spin, and its energy includes rev-vdW-DF2's change with spin, of -0.02 eV.", "rev-vdW-DF2": 0.96, "r²SCAN+rVV10": 1.06, "optB88-vdW": 0.94, "RPBE": 1.14}, {"member": "Rh(211)", "note": "The reactants are still whole on both sides of this saddle, so it only changes how they're bound. Rh(MeCp)(chd)* has a ring that lies on the slab, and holds its Rh by only one carbon, so it's well on the way to splitting. Rh(MeCp)* has a ring that lies on the slab, and holds its Rh by only one carbon, so it's well on the way to splitting.", "rev-vdW-DF2": 0.25, "r²SCAN+rVV10": 0.36, "optB88-vdW": 0.22, "RPBE": 0.0}]}]}